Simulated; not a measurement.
{"formula": "C16H9MnO6", "space_group": "P-1", "property": "relaxed structure and formation energy", "method": {"name": "r²SCAN+rVV10", "program": "dft", "known_error": "On molecular and organic crystals with hydrogen in our tests, none with a Hubbard U, it put 14 formation energies 0.1 eV per atom below their measured enthalpies, and made volumes 5% too small, on average. Its competing phases and elements may have used any of our builds. Put on one zero, their energies agreed within 0.13 meV per atom in nine of ten, but about one magnetic run in fifty ended in another state."}, "notes": ["The hull is built from a list of measured and predicted phases of these elements, in the same method. Most of those were relaxed by a learned potential and then loosely by DFT, which in a few left the potential's cell as it was.", "In our tests the cohesive energies of 22 transition metals missed by 0.4 eV per atom on average, and a compound carries its elements' errors in proportion.", "The formation energy leaves out zero-point energy, which matters with so much hydrogen.", "The cohesive energy is relative to free atoms, and not to free molecules.", "An organic compound can lie far above the hull and still keep, since its bonds change only over high barriers.", "The groups are judged by their atoms' distances, and leave out bonds to metals.", "A label such as H1 counts that element's sites, in the structure's order.", "The formation energy is relative to antiferromagnetic δ-Mn (lower in r²SCAN+rVV10 than its usual form), H₂ molecules, graphite and O₂ molecules.", "Our list of phases has no other structure of this formula, so none was compared.", "In a crystal of molecules, the gap in r²SCAN+rVV10 was typically 35 to 45% narrower than by G₀W₀ in our tests."], "values": {"formation_energy_eV_per_atom": -0.342, "energy_above_hull_meV_per_atom": 278, "cohesive_energy_eV_per_atom": 5.5, "band_gap_eV": 2.52, "gap_is_direct": false, "least_direct_gap_eV": 2.58, "density_g_per_cm3": 1.73, "volume_Å3_per_atom": 10.59, "magnetic_order": "none", "covalent_groups_of_non_metals_per_formula_unit": {"C13H9O3": 1, "CO": 3}, "dimensions_of_bonding": 0, "is_polar": false, "nearest_neighbours_Å": {"H–O": 1.02, "H–C": 1.08, "C–O": 1.15, "C–C": 1.38, "Mn–C": 1.77}, "neighbours": {"Mn": "8 C (3 at 1.77 and 5 at 2.12 to 2.16 Å)", "H1, H3, H4, H5, H6, H7, H8 and H9": "1 C at 1.08 Å", "H2": "1 O at 1.02 Å, facing 1 O at 1.56 Å (O–H···O 177°)", "C1": "1 O at 1.23 Å and 2 C at 1.47 and 1.49 Å", "C2, C8 and C11": "1 O at 1.15 Å and 1 Mn at 1.77 Å (O–C–Mn 178 to 179°)", "C3, C5, C7 and C12": "1 H at 1.08 Å, 2 C at 1.41 to 1.44 Å (C–C–C 108 to 109°) and 1 Mn at 2.12 to 2.16 Å", "C4": "3 C (2 at 1.44 and 1 at 1.47 Å) and 1 Mn at 2.12 Å", "C6, C13, C14 and C16": "1 H at 1.08 Å and 2 C at 1.38 to 1.40 Å (C–C–C 120 to 121°)", "C9 and C15": "3 C at 1.39 to 1.49 Å", "C10": "2 O at 1.23 and 1.32 Å (124° apart) and 1 C at 1.48 Å", "O1": "1 H at 1.02 Å and 1 C at 1.32 Å", "O2, O3, O4, O5 and O6": "1 C at 1.15 to 1.23 Å"}, "lowest_mixture_of_other_formulas": [{"formula": "C", "share_of_atoms": 0.5}, {"formula": "H2O", "space_group": "R-3", "share_of_atoms": 0.375, "formation_energy_eV_per_atom": -1.067, "structure_is_from": "the Materials Project"}, {"formula": "MnO(OH)", "space_group": "P2_1/c", "share_of_atoms": 0.125, "formation_energy_eV_per_atom": -1.754, "structure_is_from": "the Materials Project"}], "energy_above_that_mixture_meV_per_atom": 278}, "structure": {"cell": {"a": 6.282, "b": 6.741, "c": 17.87, "alpha": 88.43, "beta": 97.85, "gamma": 115.27}, "sites": [["Mn", "2i", 0.03, 0.3174, 0.1393], ["H", "2i", 0.0054, 0.8261, 0.3318], ["H", "2i", 0.0976, 0.3956, 0.4877], ["H", "2i", 0.1706, 0.1584, 0.8554], ["H", "2i", 0.1993, 0.1387, 0.5783], ["H", "2i", 0.326, 0.9427, 0.7682], ["H", "2i", 0.3039, 0.0639, 0.1546], ["H", "2i", 0.3201, 0.1638, 0.3995], ["H", "2i", 0.4455, 0.4128, 0.2467], ["H", "2i", 0.4905, 0.5253, 0.3581], ["C", "2i", 0.0218, 0.4587, 0.3008], ["C", "2i", 0.02, 0.251, 0.0432], ["C", "2i", 0.0619, 1.0116, 0.8211], ["C", "2i", 0.0561, 0.292, 0.2586], ["C", "2i", 0.1442, 0.8987, 0.7759], ["C", "2i", 0.1809, 0.8369, 0.3514], ["C", "2i", 0.1904, 0.1069, 0.1843], ["C", "2i", 0.2133, 0.6129, 0.8826], ["C", "2i", 0.2267, 0.6558, 0.3381], ["C", "2i", 0.233, 0.7596, 0.5499], ["C", "2i", 0.2448, 0.5874, 0.1279], ["C", "2i", 0.2639, 0.2927, 0.2329], ["C", "2i", 0.3558, 0.0247, 0.3883], ["C", "2i", 0.3719, 0.1452, 0.5997], ["C", "2i", 0.4181, 0.9645, 0.588], ["C", "2i", 0.4515, 0.6653, 0.3637], ["O", "2i", 0.017, 0.7489, 0.5396], ["O", "2i", 0.0171, 0.2135, 0.9805], ["O", "2i", 0.1816, 0.5643, 0.6959], ["O", "2i", 0.2817, 0.6121, 0.53], ["O", "2i", 0.3718, 0.568, 0.8952], ["O", "2i", 0.3905, 0.7616, 0.122]], "relaxed_in": "r²SCAN+rVV10", "before_relaxation": {"source": "a measured one from the Crystallography Open Database", "space_group": "P-1", "cell": {"a": 6.364, "b": 7.005, "c": 18.316, "alpha": 90.87, "beta": 97.73, "gamma": 114.42}, "sites": [["Mn", "2i", 0.0372, 0.3318, 0.141], ["H", "2i", 0.0366, 0.8429, 0.3312], ["H", "2i", 0.0622, 0.3748, 0.4857], ["H", "2i", 0.146, 0.1151, 0.852], ["H", "2i", 0.2236, 0.124, 0.5797], ["H", "2i", 0.2952, 0.913, 0.7717], ["H", "2i", 0.3098, 0.0921, 0.1609], ["H", "2i", 0.3268, 0.1529, 0.3931], ["H", "2i", 0.4346, 0.4187, 0.2512], ["H", "2i", 0.4819, 0.5639, 0.3587], ["C", "2i", 0.028, 0.4782, 0.3018], ["C", "2i", 0.03, 0.2584, 0.0467], ["C", "2i", 0.0493, 0.9806, 0.8221], ["C", "2i", 0.0618, 0.3158, 0.2578], ["C", "2i", 0.13, 0.8692, 0.778], ["C", "2i", 0.1852, 0.8493, 0.3489], ["C", "2i", 0.2041, 0.1345, 0.1852], ["C", "2i", 0.2053, 0.598, 0.8824], ["C", "2i", 0.23, 0.6741, 0.3385], ["C", "2i", 0.2342, 0.7571, 0.5501], ["C", "2i", 0.2428, 0.5944, 0.1328], ["C", "2i", 0.2724, 0.3137, 0.2346], ["C", "2i", 0.3585, 0.035, 0.3856], ["C", "2i", 0.3718, 0.1304, 0.5979], ["C", "2i", 0.419, 0.956, 0.5889], ["C", "2i", 0.4516, 0.683, 0.3653], ["O", "2i", 0.0242, 0.7416, 0.5364], ["O", "2i", 0.0279, 0.2157, 0.9853], ["O", "2i", 0.1723, 0.5464, 0.693], ["O", "2i", 0.2972, 0.6116, 0.5328], ["O", "2i", 0.3571, 0.5481, 0.894], ["O", "2i", 0.3777, 0.76, 0.1286]]}}, "measured": ["Measured at 223 K: a = 6.364 Å, b = 7.005 Å, c = 18.316 Å, α = 90.87°, β = 97.73° and γ = 114.42° (Splith et al., Dalton Transactions, 2010; COD 7027938). The relaxed volume is 7.8% smaller. In the measured cell, the relaxed fractional coordinates put every atom but H within 0.20 Å of its measured place, and every H within 0.30 Å. A measured place of H is often rough, above all where it was found with X-rays, which hardly see H and put it too near the atom that it is bonded to."], "notes_on_the_results": {"notes": ["DFT reaches this structure both by itself and after a learned potential has taken the relaxation's first steps. No distortion of lower symmetry was looked for, except any that an order of spins or orbitals brings, so the crystal may be unstable against one.", "Its volume ends 8% smaller than in the measured structure from which it began. The calculation leaves out thermal and zero-point expansion.", "The strongest bonds, judged by their lengths, form separate MnH₉C₁₆O₆ groups, and the shortest contact between those is H–O at 1.56 Å. Between atoms other than H it is O–O at 2.57 Å.", "No moments survive from a start with parallel spins.", "The band gap is indirect, from the zone-boundary point k = (0, 0, 0.5) to a point near k = (−0.39, 0.44, 0.61). The least direct gap lies at a point near k = (0.29, −0.33, 0.33). Here k is in the reciprocal axes of the conventional cell."]}, "run_times": {"relaxation_and_ground_state": ["The learned potential PET-OMat, first guess at the structure, which DFT may not use (64 atoms): 50 s on 4 vCPUs (AMD EPYC).", "r²SCAN+rVV10 single point, 2 runs (64 atoms, spin-polarised): 12 s (12 k-points) and 14 s (16 k-points) on 16 vCPUs (AMD EPYC).", "r²SCAN+rVV10 relaxation, 4 runs (64 atoms): from 10 s (16 k-points, 2 steps) to 78 s (12 k-points, 14 steps) on 16 vCPUs, summing to 2.1 min.", "r²SCAN+rVV10 single point with band energies, 3 runs (64 atoms, 16 k-points): from 13 s (bands at 30 k-points) to 38 s (bands at 45 k-points) on 16 vCPUs, summing to 84 s.", "Together these used 66 vCPU-minutes."]}}